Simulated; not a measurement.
{"formula": "WSe6AtCl6", "space_group": "P-1", "property": "band gap", "method": {"name": "HSE06, without phonons or spin–orbit coupling", "program": "dft", "known_error": "In our one test on a magnet of a 4d or 5d metal HSE06's gap was about 2 eV wider than the measured one, and in 44 magnetic insulators of 3d metals it missed by 0.7 eV on average."}, "notes": ["Whether the gap is direct is judged in the zone of the magnetic cell, which is twice as large as the crystal's primitive cell and folds its bands.", "Spin–orbit coupling, which is left out, may change this gap.", "An atomic sphere holds only a third to three quarters of a 4d or 5d ion's spin.", "The remaining notes are on the crystal's structure and ground state.", "Nearly all the compounds of At from which the hull is built are copies of like elements' compounds, so a missing competing phase is likelier than usual.", "Spin–orbit coupling, left out unless a result names it, is strong in At. In our r²SCAN tests it raised four astatides' formation energies by 0.2 eV per At atom, lowered KAtF₄'s by as much, and narrowed the astatides' gaps by up to 0.9 eV.", "The magnetic orders were compared without spin–orbit coupling, which is strong on W, and can change which is lowest.", "r²SCAN+rVV10 can choose the wrong magnetic order, or give one to a crystal that really has none."], "caution": "The crystal's structure or ground state is in some doubt; see the notes after the results.", "values": {"band_gap_eV": 1.2, "gap_type": "indirect", "least_direct_gap_eV": 1.32, "band_gap_with_spin_orbit_eV": null, "sizes_of_the_largest_moments_within_atomic_spheres_μB": {"W": 0.58}}, "structure": {"cell": {"a": 6.729, "b": 7.36, "c": 7.989, "alpha": 92.31, "beta": 98.04, "gamma": 95.32}, "sites": [["W", "1a", 0, 0, 0], ["Se", "2i", 0.3577, 0.7249, 0.6244], ["Se", "2i", 0.4346, 0.4835, 0.2264], ["Se", "2i", 0.4746, 0.243, 0.6218], ["At", "1g", 0, 0.5, 0.5], ["Cl", "2i", 0.0831, 0.0121, 0.2937], ["Cl", "2i", 0.1246, 0.7169, 0.9825], ["Cl", "2i", 0.3185, 0.1429, 0.9738]], "relaxed_in": "r²SCAN+rVV10", "starting_structure": "a guess, made by putting other elements into another crystal's structure, with its cell estimated from like compounds, by learned potentials and a fit to DFT's volumes"}, "ground_state": {"method": "r²SCAN+rVV10", "program": "dft", "energy_above_hull_meV_per_atom": 3, "band_gap_eV": 0.3, "band_gap_with_spin_orbit_eV": 0.27, "magnetic_order": "antiferromagnetic", "kind_of_order_is_decided_in_this_method": false}, "notes_on_the_results": {"notes": ["HSE06 with spin–orbit coupling isn't set up here for magnets. The change that the coupling makes in r²SCAN+rVV10 would leave a gap of 1.17 eV, but what it does to this partly filled shell there needn't hold in HSE06.", "The remaining notes are on the crystal's structure and ground state.", "The magnetic order is undecided, since the lowest states are too close to rank with confidence.", "The gap depends on the order: in r²SCAN+rVV10 and on the same k-points, another state, with a net moment of 1.0 μB per formula unit, has a gap that is 0.08 eV narrower.", "The ground state's band edges weren't searched for again with spin–orbit coupling, so its gap with that may be too wide."]}, "run_times": {"this_property": ["HSE06 single point with band energies (28 atoms, 12 k-points, bands at 8 k-points, spin-polarised): 5.7 min on 32 vCPUs (Intel Xeon)."]}}